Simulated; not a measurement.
{"title": "Selective deposition: binding and first reactions of RuCp₂ [bis(cyclopentadienyl)ruthenium] on Ru(0001), with a quarter layer of O in hcp hollows (2×2)", "notation": "A star marks what is bound to the surface. Cp is cyclopentadienyl.", "series": [{"series": "Selective deposition: RuCp₂ [bis(cyclopentadienyl)ruthenium] on each surface", "what_changes": "the surface"}, {"series": "Selective deposition: each precursor on Ru(0001), with a quarter layer of O in hcp hollows (2×2)", "what_changes": "the precursor"}], "method": {"slab": "The slab was cut from the bulk crystal, with 4 atomic layers. The lowest 2 are held at the bulk's places. For this record DFT relaxed all but the 32 held atoms of the slab's 68 (Ru₆₄O₄), in a periodic cell of 10.79 by 10.79 Å at 120° (1.01 nm²) that is 27.5 Å high.", "dft": "Plane-wave PAW DFT, with a cutoff of 540 eV (around which the plane waves fade out), a 3×3 mesh of k-points shifted from Γ by 0.5 and 0.5 of a step, Gaussian smearing of 0.2 eV and a dipole correction. Each gas is one molecule in a box, at the same cutoff. Structures were converged on r²SCAN+rVV10's own forces, to 0.03 eV/Å unless a doubt says otherwise, by our optimiser, in which a learned potential only chooses the next point. Each energy is then a single point with a search for lower electronic states, magnetic ones included. The values in optB88-vdW, rev-vdW-DF2 and RPBE are such single points on r²SCAN+rVV10's structures, and not those methods' own minima or saddles. RPBE has no dispersion term, so can put a state that dispersion binds, as it does a large adsorbed molecule, far too high.", "search_for_poses": "Poses of the whole molecule were proposed by the learned potential PET-MAD-S 1.6.0 and another learned potential, from 240 starts and by brief heating. DFT relaxed 7 of the lowest. The bound state is the lowest that stayed whole, of those and of the reactions' own starts, and a lower one may exist.", "search_for_reactions": "The sorts of reaction were chosen by rule, from the molecule's groups and the face's sites. Each was searched with the potential PET-MAD (PET-MAD-S 1.6, learned from r²SCAN without spin), with D3(BJ) added, from many docked starts at a few sites of each kind and from the lowest poses, by climbing from half-made bonds and by driving them. DFT followed the likeliest paths of the likeliest sorts, going by their tops and by how firmly their products are held. A product is its own path's, and a lower one may lie at another site. A saddle has a negative curvature in DFT, and was followed down on both sides. No barrier was searched for between the gas, the bound state and a path's own start. A lower path, or another reaction altogether, may exist.", "warnings": "The optimiser's points go through the program's interface for dynamics, which can warn of a trajectory's energy whenever the search jumps to an unrelated structure. A real change of electronic state at a given structure shows against its single point, and is then listed as a doubt.", "states": "All of these are r²SCAN+rVV10's, unless a key names another method. An atom's number is its place in the cell, and a bonded neighbour is any atom within about 1.3 times the sum of the covalent radii, which at a saddle can be a mere contact. Energies count from the surface before the step, with any arriving gas far away. An imaginary wavenumber is from DFT's curvature along a direction that the optimiser's model gave, so its size is a lower limit. Where a molecule has no bound empty level, its LUMO is a state of its box. A d band's centre is taken from 10 eV below the Fermi level to 5 eV above. The dipole is the whole cell's, and is positive where its positive end is on top. Lists of vibrations hold the other atoms still, and so can give a smaller imaginary one. Positions are those of the molecule and the atoms that hold it, with the vacuum along +z."}, "known_errors": ["This method's transition states missed our check against measurements: r²SCAN+rVV10 put 18 of 19, mostly of small molecules on silicon and metals, lower against the gas than experiments do, and was off by 0.38 eV on average (76% of their mean size, or 3.7 decades in a rate at 250 °C), and rev-vdW-DF2 by 0.30 eV (59%). A second check judged r²SCAN+rVV10's mean errors by pass marks that we fixed beforehand. Its measurements are mostly of small molecules, and its desorptions mostly of weakly bound ones, near 200 K. The 55 free-energy barriers to desorption from metals were 22% off, mostly too high, which passes, but is no better than guessing one value for all (rev-vdW-DF2 was 30% off, mostly too low, and misses). Without Au and Ag r²SCAN+rVV10's error is 32%, which would miss. The 31 on bare oxides and graphite were 18% off, which passes (rev-vdW-DF2 was 29% off, and misses). The 20 prefactors of desorption were 1.5 decades off, mostly too high, which only just passes, but is no better than guessing one value for all. The 16 free-energy barriers to a first reaction on metals were 26% off, mostly too low, which misses (rev-vdW-DF2 was 26% off, mostly too low, and misses). The 14 free-energy barriers to a layer's decomposition on metals were 51% off, mostly too high, which misses, and is no better than guessing one value for all (rev-vdW-DF2 was 50% off, and misses). The worst was four times too high, in a perfect layer that left its fragments no free site, and 3 more layers gave no value. The 10 chances that a precursor reacts at a collision were 4.2 decades off, too high in 8, which misses, and is no better than guessing one value for all (rev-vdW-DF2 was 4.0 decades off, too high in 8, and misses). About half of those references are our estimates from the dose that saturates a face, whereas the calculation is for its best site. The 12 chances that H₂ or CH₄ reacts at a collision with a metal were 1.6 decades off, too high in 12, which passes (rev-vdW-DF2 was 1.0 decades off, too high in 10, and passes). The 43 full layers' densities were 27% off, which misses. On metals the outcome was right for 42 of 43 molecules that react on heating, and 18 of 27 that leave whole, which misses. Another 5 of its slowest cases hadn't ended. No rate was checked for a precursor of Mo, Ru or Hf, on a native oxide, or for any precursor on a layer.", "In r²SCAN+rVV10, 39 bound states moved by 0.02 eV on average (1% of the binding), and by 0.2 eV at most. The tops of 34 fastest reactions moved by 0.11 eV (11% of the barrier): four were lower by 0.1 to 0.5 eV, and three were higher, the worst by 0.8 and 1.2 eV. Once a slower reaction's top fell by 0.5 eV, which made it the fastest. Both searches share their potentials and their rules for sites, so they can miss the same path.", "Outside the rates, energies are electronic ones, extrapolated to no smearing, with no zero-point, thermal or entropy terms and no spin–orbit coupling. They hold for this slab and coverage, and the slab's size wasn't varied for this case.", "The face is one ideal slab, without steps, defects or impurities other than any that its description names, and it carries one such molecule in each cell.", "These are calculated steps on ideal slabs, and no forecast of whether or where a film grows, even where the methods agree. A rule that we built on such steps called 22 of 50 published cases of selective deposition rightly (44%), where always saying “no selectivity” gets 25."], "binding": {"value": {"quantity": "adsorption energy, which is negative where it binds. With its sign turned it's the barrier to desorption, if none lies in the way of adsorption", "eV": {"r²SCAN+rVV10": -1.11, "optB88-vdW": -0.97, "rev-vdW-DF2": -0.87, "RPBE": 0.43}, "agreement": "The slab's 3 methods with dispersion agree on the sign, and span 0.24 eV, or 22% of r²SCAN+rVV10's value. RPBE, without dispersion, has the opposite sign to r²SCAN+rVV10."}, "relaxed_poses_above_the_lowest_in_r²SCAN+rVV10_eV": "0.00, 0.00, 0.00, 0.00, 0.04, 0.33, 0.72. These are the relaxations' own energies, before any search for a lower magnetic state.", "held_by": "1 bond between its C and the face's Ru", "shortest_distances_Å": {"its C to the face's Ru": 2.37}, "its_most_stretched_bond": "C–H, by 5%", "states": {"the surface alone": {"bonded_neighbours_Å": {"Ru54": "9 Ru at 2.55 to 2.70"}, "bader_charges_e": {"Ru54": -0.01}, "work_function_eV": 5.29, "d_band_centres_from_the_fermi_level_eV": {"Ru54": -1.7}, "dipole_e_Å": -0.09}, "the free molecule": {"bonded_neighbours_Å": {"Ru69": "10 C at 2.18 to 2.18", "C72": "H77 1.08, C73 1.43, C71 1.43, Ru69 2.18", "H77": "C72 1.08"}, "bader_charges_e": {"Ru69": 0.66, "C72": -0.11, "H77": 0.04}, "homo_lumo_gap_eV": {"r²SCAN+rVV10": 4.29}}, "the bound molecule": {"bonded_neighbours_Å": {"Ru54": "H77 1.95, C72 2.37, 9 Ru at 2.58 to 2.73", "Ru69": "10 C at 2.16 to 2.20", "C72": "H77 1.14, C73 1.45, C71 1.45, Ru69 2.17, Ru54 2.37", "H77": "C72 1.14, Ru54 1.95"}, "bader_charges_e": {"Ru54": 0.06, "Ru69": 0.7, "C72": -0.26, "H77": 0.06, "sum over the atoms from the gas": 0.1}, "work_function_eV": 4.11, "dipole_e_Å": 0.57}}, "vibrations": {"method": "r²SCAN+rVV10, harmonic, with imaginary wavenumbers written as negative", "moving_atoms": "C10H10Ru", "zero_point_energy_less_the_reactants_eV": -0.03, "wavenumbers_per_cm": [3236, 3235, 3228, 3224, 3221, 3215, 3213, 3211, 3181, 2501, 1435, 1432, 1420, 1417, 1379, 1374, 1359, 1325, 1274, 1232, 1121, 1113, 1076, 1068, 1064, 1055, 1035, 1013, 1012, 953, 937, 908, 903, 892, 867, 849, 843, 843, 835, 829, 820, 815, 800, 796, 608, 602, 598, 588, 462, 451, 402, 390, 374, 330, 173, 169, 127, 94, 46, 44, 18, 17, 10]}, "positions_Å": "Ru54 2.69 3.12 12.32; Ru69 2.69 2.28 16.63; C70 1.98 4.36 16.59; C71 1.53 3.67 15.44; C72 2.69 3.26 14.69; C73 3.86 3.66 15.44; C74 3.41 4.36 16.60; H75 1.35 4.82 17.34; H76 0.50 3.49 15.16; H77 2.69 2.29 14.09; H78 4.89 3.47 15.17; H79 4.04 4.81 17.35; C80 1.96 1.19 18.36; C81 3.39 1.18 18.37; C82 3.83 0.51 17.19; C83 2.68 0.10 16.46; C84 1.52 0.52 17.18; H85 1.32 1.62 19.12; H86 4.02 1.61 19.13; H87 4.86 0.35 16.89; H88 2.68 -0.42 15.51; H89 0.50 0.36 16.87"}, "reactions": [{"sort": "scission of one of its C–H bonds on the face's metal atoms", "equation": "RuCp₂ → C₁₀H₉Ru* + H*, by C–H scission, on the face's metal atoms", "reacting_bonds": {"where_the_path's_search_began": "at a C bonded to two C, one H and one Ru, over one Ru atom", "bonds_to_break": ["C70–H75"], "pairs_that_the_search_drew_together": ["H75–Ru64", "C70–Ru64"]}, "outcome": "One saddle was found on the path. The product has a lower form, which a learned potential found and DFT relaxed, and the way to it wasn't calculated. The reaction energy is that form's.", "values": [{"quantity": "barrier, from the bound molecule to the highest saddle", "eV": {"r²SCAN+rVV10": 0.34, "optB88-vdW": 0.42, "rev-vdW-DF2": 0.37, "RPBE": 0.7}, "agreement": "The slab's 3 methods with dispersion span 0.08 eV, or 24% of r²SCAN+rVV10's value."}, {"quantity": "energy of the highest saddle, from the reactants apart", "eV": {"r²SCAN+rVV10": -0.76, "optB88-vdW": -0.54, "rev-vdW-DF2": -0.51, "RPBE": 1.13}, "agreement": "The slab's 3 methods with dispersion agree on the sign, and span 0.25 eV, or 33% of r²SCAN+rVV10's value. RPBE, without dispersion, has the opposite sign to r²SCAN+rVV10."}, {"quantity": "reaction energy with all the products on the surface, from the reactants apart", "eV": {"r²SCAN+rVV10": -1.12, "optB88-vdW": -0.89, "rev-vdW-DF2": -0.83, "RPBE": 0.88}, "agreement": "The slab's 3 methods with dispersion agree on the sign, and span 0.29 eV, or 26% of r²SCAN+rVV10's value. RPBE, without dispersion, has the opposite sign to r²SCAN+rVV10."}], "states": [{"state": "the path's start", "is": "a minimum", "energy_eV": -1.09, "lengths_Å": {"C70–H75": 1.15, "H75–Ru64": 1.93, "C70–Ru64": 2.35}, "bonded_neighbours_Å": {"Ru64": "H75 1.93, C70 2.35, 9 Ru at 2.59 to 2.73", "C70": "H75 1.15, C74 1.45, C71 1.45, Ru69 2.17, Ru64 2.35", "H75": "C70 1.15, Ru64 1.93"}, "bader_charges_e": {"Ru64": 0.06, "C70": -0.26, "H75": 0.06, "sum over the atoms from the gas": 0.1}, "work_function_eV": 4.09, "dipole_e_Å": 0.58}, {"state": "the saddle", "is": "a saddle", "energy_eV": -0.76, "lengths_Å": {"C70–H75": 1.64, "H75–Ru64": 1.74, "C70–Ru64": 2.11}, "imaginary_wavenumber_per_cm": 786, "bonded_neighbours_Å": {"Ru64": "H75 1.74, C70 2.11, 9 Ru at 2.61 to 2.74", "C70": "C71 1.44, C74 1.44, Ru64 2.11, Ru69 2.25", "H75": "Ru64 1.74"}, "bader_charges_e": {"Ru64": 0.14, "C70": -0.28, "H75": -0.04, "sum over the atoms from the gas": -0.12}, "work_function_eV": 4.19, "dipole_e_Å": 0.52}, {"state": "the path's end", "is": "a minimum", "energy_eV": -0.9, "lengths_Å": {"C70–H75": 2.29, "H75–Ru64": 1.82, "C70–Ru64": 2.08}, "bonded_neighbours_Å": {"Ru64": "H75 1.82, C70 2.08, 9 Ru at 2.62 to 2.77", "C70": "C74 1.45, C71 1.45, Ru64 2.08, Ru69 2.24", "H75": "Ru64 1.82, Ru59 1.85, Ru63 1.86"}, "bader_charges_e": {"Ru64": 0.21, "C70": -0.28, "H75": -0.18, "sum over the atoms from the gas": -0.31}, "work_function_eV": 4.33, "dipole_e_Å": 0.45, "other_bonds_since_the_reactants": "Ru59–H75 and Ru63–H75 formed"}, {"state": "the settled product", "bonded_neighbours_Å": {"Ru64": "C70 2.06, 9 Ru at 2.60 to 2.72", "C70": "C71 1.45, C74 1.45, Ru64 2.06, Ru69 2.25", "H75": "Ru62 1.85, Ru63 1.88, Ru58 1.89"}, "bader_charges_e": {"Ru64": 0.16, "C70": -0.3, "H75": -0.24}, "work_function_eV": 4.08, "dipole_e_Å": 0.59}], "vibrations_at_its_top": {"method": "r²SCAN+rVV10, harmonic, with imaginary wavenumbers written as negative", "moving_atoms": "C10H10Ru", "zero_point_energy_less_the_reactants_eV": -0.19, "wavenumbers_per_cm": [3237, 3230, 3228, 3215, 3214, 3202, 3200, 3191, 3180, 1435, 1431, 1420, 1400, 1375, 1372, 1360, 1303, 1267, 1264, 1188, 1124, 1123, 1073, 1065, 1058, 1047, 1024, 1015, 1005, 898, 897, 890, 862, 850, 848, 833, 832, 824, 820, 817, 805, 799, 615, 611, 577, 573, 569, 429, 413, 402, 400, 377, 328, 212, 204, 145, 134, 74, 58, 27, 20, 16, -789]}, "positions_Å": {"the saddle": "Ru64 5.39 7.81 12.37; Ru69 5.39 6.57 16.18; C70 5.39 8.03 14.47; C71 6.54 8.20 15.32; C72 6.10 8.58 16.62; C73 4.68 8.58 16.62; C74 4.24 8.21 15.32; H75 5.38 6.61 13.63; H76 7.58 8.10 15.02; H77 6.74 8.81 17.46; H78 4.04 8.82 17.46; H79 3.21 8.11 15.02; C80 6.07 4.49 15.94; C81 4.64 4.51 15.97; C82 4.23 5.03 17.23; C83 5.41 5.34 17.98; C84 6.54 5.00 17.18; H85 6.68 4.14 15.12; H86 3.98 4.18 15.17; H87 3.21 5.17 17.56; H88 5.44 5.76 18.97; H89 7.58 5.11 17.46", "the settled product": "Ru58 5.37 3.18 12.39; Ru62 2.71 12.45 12.30; Ru63 6.67 5.42 12.41; Ru64 5.39 7.79 12.34; Ru69 5.26 6.57 16.05; C70 5.36 8.06 14.38; C71 6.51 8.17 15.26; C72 6.07 8.51 16.57; C73 4.65 8.59 16.55; C74 4.21 8.29 15.23; H75 6.82 3.83 13.40; H76 7.54 8.02 14.98; H77 6.71 8.67 17.43; H78 4.01 8.82 17.40; H79 3.18 8.26 14.93; C80 6.14 4.56 16.22; C81 4.79 4.41 15.77; C82 3.92 4.96 16.75; C83 4.74 5.44 17.82; C84 6.11 5.18 17.50; H85 7.03 4.23 15.69; H86 4.48 3.95 14.84; H87 2.85 5.01 16.68; H88 4.38 5.91 18.72; H89 6.96 5.43 18.11"}}, {"sort": "scission of its Ru–C₅H₅ bond", "equation": "RuCp₂ → Ru(C₅H₅)* + C₅H₅*", "reacting_bonds": {"where_the_path's_search_began": "with the molecule's Ru brought to an O atom bonded to three Ru, and its C to a Ru atom bonded to nine Ru", "bonds_to_break": ["Ru69–C80", "Ru69–C81", "Ru69–C82", "Ru69–C83", "Ru69–C84"], "pairs_that_the_search_drew_together": ["Ru69–O65", "C82–Ru62"]}, "outcome": "Two saddles were found on the path. The product has a lower form, which a learned potential found and DFT relaxed, and the way to it wasn't calculated. The reaction energy is that form's.", "doubts": ["Some of these results are doubtful; see the notes after them."], "values": [{"quantity": "barrier, from the bound molecule to the highest saddle", "eV": {"r²SCAN+rVV10": 0.81, "optB88-vdW": 0.93, "rev-vdW-DF2": 0.89, "RPBE": 1.77}, "agreement": "The slab's 3 methods with dispersion span 0.12 eV, or 15% of r²SCAN+rVV10's value."}, {"quantity": "energy of the highest saddle, from the reactants apart", "eV": {"r²SCAN+rVV10": -0.29, "optB88-vdW": -0.04, "rev-vdW-DF2": 0.02, "RPBE": 2.2}, "agreement": "The slab's 3 methods with dispersion lie on both sides of zero, and span 0.31 eV, or 107% of r²SCAN+rVV10's value. RPBE, without dispersion, has the opposite sign to r²SCAN+rVV10."}, {"quantity": "reaction energy with all the products on the surface, from the reactants apart", "eV": {"r²SCAN+rVV10": -1.62, "optB88-vdW": -1.22, "rev-vdW-DF2": -1.24, "RPBE": 1.34}, "agreement": "The slab's 3 methods with dispersion agree on the sign, and span 0.40 eV, or 25% of r²SCAN+rVV10's value. RPBE, without dispersion, has the opposite sign to r²SCAN+rVV10."}], "notes": ["Where two minima follow each other on the path, the saddle between them wasn't located. They can differ in conformation or in bonding."], "states": [{"state": "saddle 1", "is": "a saddle", "energy_eV": -0.29, "lengths_Å": {"Ru69–C80": 2.67, "Ru69–C81": 2.73, "Ru69–C82": 2.28, "Ru69–C83": 2.12, "Ru69–C84": 2.26, "Ru69–O65": 2.42, "C82–Ru62": 3.33}, "imaginary_wavenumber_per_cm": 95, "bonded_neighbours_Å": {"Ru62": "H86 1.85, C81 2.25, 9 Ru at 2.60 to 2.73", "O65": "Ru49 2.00, Ru61 2.01, Ru50 2.03", "Ru69": "8 C at 2.12 to 2.28, Ru50 3.01", "C80": "H85 1.08, C81 1.42, C84 1.42", "C81": "H86 1.17, C80 1.42, C82 1.47, Ru62 2.25", "C82": "H87 1.08, C83 1.42, C81 1.47, Ru69 2.28", "C83": "H88 1.08, C82 1.42, C84 1.43, Ru69 2.12", "C84": "H89 1.08, C80 1.42, C83 1.43, Ru69 2.26"}, "bader_charges_e": {"Ru62": 0.06, "O65": -0.99, "Ru69": 0.77, "C80": -0.04, "C81": -0.19, "C82": -0.12, "C83": -0.1, "C84": -0.12, "sum over the atoms from the gas": 0.26}, "work_function_eV": 3.42, "dipole_e_Å": 0.95, "other_bonds_since_the_reactants": "Ru50–Ru69, Ru54–C74, Ru54–H79 and Ru62–H86 formed"}, {"state": "the settled product", "bonded_neighbours_Å": {"Ru62": "9 Ru at 2.55 to 2.73", "O65": "Ru50 1.99, Ru49 1.99, Ru69 1.99, Ru61 2.10", "Ru69": "O65 1.99, C73 2.17, C70 2.18, C72 2.19, C71 2.19, C74 2.20, Ru54 2.51, Ru49 2.80, Ru50 2.80", "C80": "H85 1.08, C81 1.43, C84 1.45, Ru57 2.22", "C81": "H86 1.08, C80 1.43, C82 1.46, Ru57 2.24", "C82": "H87 1.08, C83 1.46, C81 1.46, Ru61 2.19", "C83": "H88 1.08, C84 1.43, C82 1.46, Ru60 2.24", "C84": "H89 1.08, C83 1.43, C80 1.45, Ru60 2.23"}, "bader_charges_e": {"Ru62": -0.01, "O65": -0.99, "Ru69": 0.59, "C80": -0.1, "C81": -0.11, "C82": -0.11, "C83": -0.11, "C84": -0.1}, "work_function_eV": 3.88, "dipole_e_Å": 0.7}], "notes_on_the_results": {"doubts": ["Ru69–C84 parted between intermediate 1 and intermediate 2, where no saddle was located, so the saddles given are those of other parts of the step."]}}], "other_sorts_that_were_searched": [{"sort": "scission of one of its C–H bonds at the face's O", "equation": "RuCp₂ → C₁₀H₉Ru* + H*, by C–H scission, with the H going to the face's O", "outcome": "The potential ranked it behind those above, so DFT didn't follow it."}], "rates": {"about": "Rates are by transition-state theory, from each named method's energies on r²SCAN+rVV10's structures, with a value for each temperature. The spread is the range of the methods' logarithms. rev-vdW-DF2 and optB88-vdW are close kin, so their agreement shows little. Gases are ideal, with their translation, rigid rotation, symmetry number and spin. Calculated vibrations are r²SCAN+rVV10's harmonic ones, of the whole molecule and of the surface's light atoms that it engages. A small imaginary one counts as real, and any under 50 cm⁻¹ is raised to that. Estimated vibrations come from a rule of ours, which turns a gas's rigid motions into soft vibrations and is fitted to calculated ones, so their prefactors are only typical ones. On 919 calculated states, most of them outside that fit, it misses the free energy's thermal part by 12% on average (about 13-fold in a rate at 280 °C), and by far more with bulky ligands, so it's shifted to match a like calculated state where there is one. Every site is taken to cover 0.2 nm², to match the calculated one, to ignore its neighbours and to trap each molecule that strikes it while it's empty. Desorption follows from that by detailed balance. “At once” marks a constant over kT/h, about 10¹³ s⁻¹, where this theory fails and no spread is given. A reaction's rate is how fast an unreacted site is converted for good, if that were its only reaction. A product can fall back until its by-product leaves, or until a further step uses it up, which is assumed to take a second. Only the time that a site spends unreacted is counted, so a rate can exceed that step's. An H atom that splits off an arriving molecule on a metal is assumed not to return. The rate includes the wait for a molecule, so it can't exceed the collisions, and methods that all reach that limit may still differ on the barrier. Tunnelling, other conformers and a weakly bound molecule's free gliding are left out, so the spread isn't the whole error. These are single steps on an ideal face, and not rates of growth.", "celsius": [150, 250, 350, 450], "gas_pressure_Pa": 10, "log10_collisions_with_a_site_per_second": [4.2, 4.2, 4.1, 4.1], "the_whole_molecule": {"vibrations": "calculated", "entropy_of_adsorption_J_per_mol_K_at_250_C_and_1_bar": -167, "desorption": {"log10_prefactor_per_second_at_250_C": 16.7, "arrhenius_activation_energy_eV_at_250_C": {"r²SCAN+rVV10": 1.04, "rev-vdW-DF2": 0.81, "optB88-vdW": 0.91}, "log10_rate_constant_per_second": {"r²SCAN+rVV10": [4.2, 6.6, 8.2, 9.3], "rev-vdW-DF2": [7.0, 8.9, 10.1, 11.0], "optB88-vdW": [5.9, 8.0, 9.3, 10.3], "spread": [2.8, 2.3, 1.9, 1.7]}}, "log10_share_of_sites_taken_if_it_did_not_react": {"r²SCAN+rVV10": [-0.3, -2.4, -4.1, -5.2], "rev-vdW-DF2": [-2.8, -4.7, -6.0, -6.9], "optB88-vdW": [-1.7, -3.8, -5.2, -6.2], "spread": [2.5, 2.3, 1.9, 1.7]}}, "reactions": [{"equation": "RuCp₂ → C₁₀H₉Ru* + H*, by C–H scission, on the face's metal atoms", "note": "By r²SCAN+rVV10 at 150 °C its H could return within a second, so its rate holds only if that H is carried off.", "vibrations": "calculated", "over_its_transition_state_from_the_bound_molecule": {"log10_prefactor_per_second_at_250_C": 13.0, "arrhenius_activation_energy_eV_at_250_C": {"r²SCAN+rVV10": 0.22, "rev-vdW-DF2": 0.24, "optB88-vdW": 0.3}, "log10_rate_constant_per_second": {"r²SCAN+rVV10": [10.4, 10.9, 11.2, 11.5], "rev-vdW-DF2": [10.1, 10.7, 11.1, 11.4], "optB88-vdW": [9.5, 10.1, 10.6, 11.0], "spread": [0.9, 0.8, 0.6, 0.5]}}, "log10_reverse_rate_constant_per_second": {"r²SCAN+rVV10": [9.4, 10.2, 10.7, 11.1], "rev-vdW-DF2": [9.7, 10.4, 10.9, 11.3], "optB88-vdW": [9.5, 10.3, 10.8, 11.1], "spread": [0.3, 0.2, 0.2, 0.2]}, "log10_chance_that_a_colliding_molecule_reacts_before_it_leaves": {"r²SCAN+rVV10": [0.0, 0.0, 0.0, 0.0], "rev-vdW-DF2": [0.0, 0.0, 0.0, -0.2], "optB88-vdW": [0.0, 0.0, 0.0, -0.1], "spread": [0.0, 0.0, 0.0, 0.2]}, "log10_rate_per_site_per_second_if_it_were_the_only_reaction": {"r²SCAN+rVV10": [4.2, 4.2, 4.1, 4.1], "rev-vdW-DF2": [4.2, 4.2, 4.1, 4.0], "optB88-vdW": [4.2, 4.2, 4.1, 4.0], "spread": [0.0, 0.0, 0.0, 0.1]}}, {"equation": "RuCp₂ → Ru(C₅H₅)* + C₅H₅*", "note": "By r²SCAN+rVV10 at 250 °C its product mostly falls back, so its rate rests on the assumed further step, and would be higher if that is quicker.", "vibrations": "calculated and estimated", "over_its_transition_state_from_the_bound_molecule": {"log10_prefactor_per_second_at_250_C": 13.0, "log10_rate_constant_per_second": {"r²SCAN+rVV10": [4.1, 5.8, 7.0, 7.9], "rev-vdW-DF2": [3.3, 5.1, 6.4, 7.4], "optB88-vdW": [2.8, 4.7, 6.1, 7.0], "spread": [1.3, 1.1, 0.9, 0.9]}}, "log10_rate_per_site_per_second_if_it_were_the_only_reaction": {"r²SCAN+rVV10": [3.7, 2.6, 0.2, -1.6], "rev-vdW-DF2": [0.5, -1.0, -2.9, -4.3], "optB88-vdW": [1.0, -1.1, -3.0, -4.4], "spread": [3.2, 3.7, 3.2, 2.8]}}]}, "run_times": ["placing of the adsorbate's starts, by geometry alone: 3 s on 4 vCPUs (AMD EPYC).", "relaxations with a learned potential, and not DFT, 2 runs (89 atoms): 2 to 37 s each on one shared H100.", "anneals by molecular dynamics, and relaxations with a learned potential, and not DFT, 3 runs (89 atoms): 31 to 76 s each on one shared H100.", "search for poses with the learned potential PET-MAD-S 1.6.0 and D3 (89 atoms): 894 s on 16 vCPUs (AMD EPYC).", "r²SCAN+rVV10 relaxation, with the learned potential PET-MAD choosing the steps, 13 runs (68 to 89 atoms): 116 to 478 s each on 16 vCPUs (AMD EPYC, Intel Xeon).", "r²SCAN+rVV10 single point, with a search for lower electronic states, 16 runs (68 to 89 atoms): 717 to 3,874 s each on 16 vCPUs (AMD EPYC, Intel Xeon).", "r²SCAN+rVV10 relaxation of a molecule in the DFT code, with the learned potential PET-MAD choosing the steps (21 atoms): 28 s on 8 vCPUs (AMD EPYC).", "r²SCAN+rVV10 single point of a molecule in the DFT code, with a search for lower electronic states (21 atoms): 63 s on 8 vCPUs (AMD EPYC).", "search for the step's paths with the learned potential PET-MAD and D3(BJ), 3 runs (89 atoms): 1,763 to 5,707 s each on 16 vCPUs (AMD EPYC).", "r²SCAN+rVV10 search for saddles and their ends in the DFT code, with the learned potential PET-MAD choosing the steps, 2 runs (89 atoms): 2,529 to 6,274 s each on 32 vCPUs (Intel Xeon).", "r²SCAN+rVV10 search for saddles and their ends in the DFT code, with the learned potential PET-MAD choosing the steps, 2 runs (89 atoms): 6,448 to 7,381 s each on 16 vCPUs (AMD EPYC).", "rev-vdW-DF2 single point, with a search for lower electronic states, 4 runs (68 to 89 atoms): 283 to 723 s each on 16 vCPUs (AMD EPYC, Intel Xeon).", "optB88-vdW single point, with a search for lower electronic states, 4 runs (68 to 89 atoms): 267 to 674 s each on 16 vCPUs (AMD EPYC, Intel Xeon).", "RPBE single point, with a search for lower electronic states, 4 runs (68 to 89 atoms): 223 to 405 s each on 16 vCPUs (AMD EPYC).", "rev-vdW-DF2 single point of a molecule in the DFT code, with a search for lower electronic states (21 atoms): 24 s on 8 vCPUs (AMD EPYC).", "optB88-vdW single point of a molecule in the DFT code, with a search for lower electronic states (21 atoms): 28 s on 8 vCPUs (AMD EPYC).", "RPBE single point of a molecule in the DFT code, with a search for lower electronic states (21 atoms): 17 s on 8 vCPUs (AMD EPYC).", "rev-vdW-DF2 single points on 5 structures in the DFT code, with a search for lower electronic states (89 atoms): 2,472 s on 16 vCPUs (AMD EPYC).", "optB88-vdW single points on 5 structures in the DFT code, with a search for lower electronic states (89 atoms): 3,063 s on 16 vCPUs (AMD EPYC).", "RPBE single points on 5 structures in the DFT code, with a search for lower electronic states (89 atoms): 2,913 s on 16 vCPUs (AMD EPYC).", "rev-vdW-DF2 single points on 3 structures in the DFT code, with a search for lower electronic states (89 atoms): 1,226 s on 16 vCPUs (AMD EPYC).", "optB88-vdW single points on 3 structures in the DFT code, with a search for lower electronic states (89 atoms): 1,020 s on 16 vCPUs (AMD EPYC).", "RPBE single points on 3 structures in the DFT code, with a search for lower electronic states (89 atoms): 1,924 s on 16 vCPUs (Intel Xeon).", "r²SCAN+rVV10 force constants by finite differences in the DFT code, 6 runs (89 atoms): 3,182 to 6,361 s each on 16 vCPUs (AMD EPYC, Intel Xeon).", "r²SCAN+rVV10 force constants by finite differences in the DFT code (21 atoms): 819 s on 8 vCPUs (AMD EPYC)."]}